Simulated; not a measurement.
{"formula": "Zn4Si2O7(OH)2·H2O", "space_group": "Imm2", "property": "the elastic constants, and the bulk, shear and Young's moduli", "method": {"name": "small strains, starting from the crystal as relaxed in vdW-DF3-opt2", "program": "VASP 6.6.1", "run_in": "vdW-DF3-opt2", "as_run": ["VASP strained the relaxed crystal, in vdW-DF3-opt2."], "in_general": "The cell is strained slightly along each independent direction, its atoms are relaxed, and the elastic constants are read from the stresses, in the ground state's own method and magnetic order. The moduli are Hill's means for a dense polycrystal at 0 K. They say how a perfect crystal gives at first, and nothing of when it yields or breaks. Our DFT code, VASP or ABINIT gives the forces and stresses, and our own scripts fit the constants to them. Outside our DFT code they also relax the atoms, and they correct VASP's stress for its cutoff."}, "notes": ["VASP strained the relaxed crystal, in vdW-DF3-opt2."], "caution": "Some of these results are doubtful; see the notes after them.", "values": {"bulk_modulus_in_GPa": null, "shear_modulus_in_GPa": null, "Young's_modulus_in_GPa": null}, "structure": {"cell": {"a": 8.447, "b": 10.773, "c": 5.103}, "sites": [["Zn", "8e", 0.2038, 0.1614, 0], ["H", "4c", 0.3799, 0, 0.1768], ["H", "4c", 0.4103, 0, 0.6494], ["Si", "4d", 0, 0.1462, 0.5071], ["O", "2a", 0, 0, 0.5984], ["O", "2b", 0, 0.5, 0.0264], ["O", "4c", 0.3076, 0, 0.0265], ["O", "4d", 0, 0.164, 0.1897], ["O", "8e", 0.161, 0.2057, 0.6342]], "relaxed_in": "vdW-DF3-opt2", "starting_structure": "a measured one from the Crystallography Open Database"}, "notes_on_the_results": {"notes": ["Stiffness: a strain of about 1% moves atoms by up to 0.47 Å, too far for the stresses to be taken as linear in it, so there are no reliable elastic constants. The crystal is very soft along that motion, or unstable. Atoms of the site H1 move furthest, one of them roughly along [10−2], under the strain ε₂ = −1%, ε₅ = +1.5% (x along a and y in the plane of a and b).", "A linear fit to the stresses all the same gives, in GPa, C₁₁ = 110, C₁₂ = 72.2, C₁₃ = 52.8, C₂₂ = 137, C₂₃ = 52.4, C₃₃ = 114, C₄₄ = 15.3, C₅₅ = 11.7, C₆₆ = 20.3 (atoms relaxed under strains of about 1%, x along a and y in the plane of a and b). Hill's mean of those gives a bulk modulus of 78.8 GPa and a shear modulus of 20.1 GPa. These numbers may be far off, and don't count as results."]}, "run_times": {"this_calculation": ["The learned potential PET-OMat, finite-difference Hessian to precondition DFT's relaxation, 6 runs (20 atoms): 11 s each on 4 vCPUs (Intel Xeon), summing to 66 s.", "VASP, vdW-DF3-opt2 relaxation in a fixed cell for the elastic constants, 6 runs (20 atoms, 96 k-points): from 4.2 min (3 steps) to 22 min (21 steps) on 32 vCPUs (AMD EPYC), summing to 57 min.", "Together these used 31 vCPU-hours."]}}